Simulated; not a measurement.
{"formula": "Ni2IrGa", "space_group": "P4/mmm", "property": "Bader charges", "method": {"name": "r²SCAN, with Bader's analysis of the density", "program": "our DFT code", "known_error": "In our tests on over 100 crystals, our DFT code's and VASP's mean charges of an element differed by 0.01 e in the median, and by about 0.3 e at most, in perchlorates, where our DFT code's match a calculation with all the electrons."}, "notes": ["A Bader charge is not an oxidation state: in a salt it's usually smaller, and in an alloy it also counts how the atoms share the space.", "Our own script averages the atoms' charges, and gives any maximum of the density on a bond between two like atoms of a non-metal or metalloid to those atoms.", "Electrons between the atoms, as in an electride, count as an atom's unless the density has a maximum there.", "The values leave out spin–orbit coupling.", "The remaining notes are on the crystal's structure and ground state.", "r²SCAN can give a metal moments that are too large, or that the real one lacks, and can choose the wrong order."], "caution": "The crystal's structure or ground state is in some doubt; see the notes after the results.", "values": {"mean_charges_e": {"Ni": 0.06, "Ir": -0.8, "Ga": 0.68}, "mean_basin_volumes_Å3": {"Ni": 10.7, "Ir": 17.2, "Ga": 10.3}}, "structure": {"cell": {"a": 3.611, "c": 3.759}, "sites": [["Ni", "2e", 0, 0.5, 0.5], ["Ir", "1a", 0, 0, 0], ["Ga", "1c", 0.5, 0.5, 0]], "relaxed_in": "r²SCAN", "starting_structure": "a calculated one from the Alexandria database"}, "ground_state": {"method": "r²SCAN", "program": "our DFT code", "energy_above_hull_meV_per_atom": 23, "magnetic_order": "ferromagnetic", "kind_of_order_is_decided_in_this_method": false}, "notes_on_the_results": {"notes": ["The remaining notes are on the crystal's structure and ground state.", "The magnetic order is undecided, since the lowest states are too close to rank with confidence."]}, "run_times": {"this_property": ["Our DFT code, r²SCAN single point with Bader charges (4 atoms, 4,056 k-points, spin-polarised): 92 s on 4 vCPUs (AMD EPYC)."]}}